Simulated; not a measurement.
{"formula": "CaAg2F8", "space_group": "P4/mcc", "property": "lattice thermal conductivity", "of": {"temperature_K": 600}, "method": {"name": "the phonons' Boltzmann equation with three-phonon, four-phonon and isotope scattering, and wave-like tunnelling between branches, on forces from r²SCAN", "program": "The DFT code, phono3py 4.13 and FourPhonon 1.3, with our own scripts for the force constants", "known_error": "In our tests near 300 K, some in PBEsol, crystals that were too anharmonic for this method or had imaginary modes came out at 0.3 to 4 times the measured value."}, "notes": ["The crystal is taken as perfectly ordered, and any mixing of its elements on one kind of site, as in a solid solution, would usually lower the conductivity, and greatly if their masses differ widely.", "Wavevectors q are in the reciprocal axes of the conventional cell.", "The remaining notes are on the crystal's structure and ground state.", "In our tests on oxides and fluorides of Cu or Ag that is beyond divalent, the gap in r²SCAN was typically 45 to 65% narrower than HSE06's, which may itself be too wide."], "caution": "Some of these results are doubtful; see the notes after them.", "structure": {"cell": {"a": 5.583, "c": 10.602}, "sites": [["Ag", "4e", 0, 0.5, 0], ["Ca", "2a", 0, 0, 0.25], ["F", "16n", 0.1594, 0.3081, 0.1251]], "relaxed_in": "r²SCAN", "starting_structure": "a guess, made by putting other elements into another crystal's structure, and relaxing or resizing it with learned potentials"}, "values": {"conductivity_W_per_m_K": null}, "ground_state": {"method": "r²SCAN", "program": "dft", "energy_above_hull_meV_per_atom": 0, "magnetic_order": "none"}, "notes_on_the_results": {"notes": ["The conductivity isn't settled, since at 600 K the calculated widths of its phonons are on average 21.2% of their frequencies, counting none as over 100%, and we trust this perturbation theory only up to 8%. Without four-phonon scattering, whose calculated rates are unsure once they are so high, the mean width would be 8.2%. The fitted force constants give no imaginary phonon.", "The solution itself came to 0.73 W/(m K), as a mean over directions. That and the figures below may be far off, and count as no values. In our tests, crystals that were too anharmonic mostly came out at 0.4 to 0.9 times their measured conductivities, but CuI at 4 times. The force constants were fitted to the forces in 62 randomly displaced supercells, with Born charges found by perturbation theory with r²SCAN.", "By direction, the solution came to 0.66 W/(m K) in the plane of a and b, and 0.89 along c.", "The heat capacity is 2.63 MJ/(m³ K). In displacements as large as classical thermal motion's, the cubic forces are 24% of the harmonic ones. The strongest bonds set that figure, which says little of a loosely held atom. Over all the modes, most of which carry little heat, the phonons' widths are on average 21.2% of their frequencies, and would be 8.2% without four-phonon scattering. Four-phonon collisions make 46% of the scattering of those that carry the heat.", "Half of the heat is carried by phonons below 73 cm⁻¹, and nine tenths below 271, in a spectrum that reaches 632 and whose widest gap runs from 334 to 473. Half is carried by free paths of over 0.53 nm, in modes that hold 3.9% of the heat capacity. Half is carried by phonons that are faster than 1.5 km/s, and half by those that live longer than 0.39 ps. These medians follow whichever modes still carry the heat, so more scattering can raise them.", "By frequency, in steps of 50 cm⁻¹ from zero, the shares of the heat are 36, 24, 10, 11, 7, 6 and 2%, with 5% above 350. By branch, counted from the lowest at each wavevector, the first 6 carry 6, 15, 12, 4, 8 and 1%, and the other 60 together 54%.", "These are the 8 modes with the largest shares of the heat on this mesh of 245 wavevectors, each with its number of equivalent wavevectors, its frequency, speed and lifetime, and their joint share: branch 2 at q = (1/7, 0, 0), ×4, 18 cm⁻¹, 2.1 km/s, 6.8 ps, 7.1%; branch 2 at q = (1/7, 0, 1/5), ×8, 22 cm⁻¹, 2.0 km/s, 2.1 ps, 3.3%; branch 3 at q = (1/7, 0, 0), ×4, 29 cm⁻¹, 3.2 km/s, 1.3 ps, 3.2%; branch 1 at q = (1/7, 0, 0), ×4, 17 cm⁻¹, 1.9 km/s, 2.4 ps, 2.1%; branch 5 at q = (0, 0, 2/5), ×2, 50 cm⁻¹, 3.6 km/s, 1.9 ps, 1.9%; branch 5 at q = (1/7, 1/7, 1/5), ×8, 46 cm⁻¹, 2.9 km/s, 0.46 ps, 1.4%; branch 3 at q = (2/7, 1/7, 0), ×8, 40 cm⁻¹, 1.8 km/s, 1.4 ps, 1.3%; branch 2 at q = (0, 0, 1/5), ×2, 12 cm⁻¹, 1.9 km/s, 4.5 ps, 1.3%. The modes nearest Γ also stand for the longer waves that the mesh misses, so their shares, and those of the lowest frequencies, depend on the mesh. The four-phonon rates are sampled at random, so the lifetime and share of a mode that is scattered mostly that way can be far off.", "It would be 48% higher without four-phonon scattering, the same with one isotope of each element, and the same by relaxation times, which treat every collision as resisting the flow. Tunnelling between modes gives 76% of it, or 0.56 W/(m K), which is left out of the shares of the heat above. Our own correction for the longest sound waves, which phono3py's mesh samples poorly, gives 2% of the conductivity. In grains of 100 nm, whose walls scatter every phonon, it is 0.73 W/(m K), or 100% as much. That includes 0.56 W/(m K) of tunnelling, which was calculated again with the walls' scattering added to the modes' widths. Of the heat in those grains, tunnelling aside, half is carried below 78 cm⁻¹ and nine tenths below 273, and the lowest three branches carry 32%. With tunnelling, the conductivity within such a grain is 0.65 W/(m K) along a, 0.65 along b and 0.89 along c. Tunnelling isn't calculated again for the mean values without four-phonon scattering and with one isotope of each element, but is held at 0.56 W/(m K).", "By the fitted force constants, the lowest optical mode at Γ is 28 cm⁻¹, with 92% of its kinetic energy on F; and the lowest mode of the waves that double the cell, at Z, is 26 cm⁻¹, moving the atoms mostly perpendicular to c, with 55% of its kinetic energy on F and 35% on Ag. Under 40 cm⁻¹ the fit can be off by tens of cm⁻¹, and can hide a weak instability. A mode can be low because its atoms are heavy, so these shares needn't show which atom is held most loosely.", "At 600 K its phonons are strongly damped. Heat then also shifts their frequencies, which is left out, and can change the value by a third or more.", "A separate calculation of its harmonic spectrum, by frozen waves, found no imaginary mode at its own wavevectors."]}, "run_times": {"this_property": ["Drawing of randomly displaced supercells: 1 s on 4 vCPUs (AMD EPYC).", "r²SCAN single point, 66 runs: from 10 s (66 atoms, 6 k-points) to 40 s (110 atoms, 2×2×2 k-mesh) on 16 vCPUs (AMD EPYC), summing to 23 min.", "r²SCAN DFPT permittivity and Born charges with their ground state (22 atoms, 75 k-points, further k-points of its own for the field's response): 22 s on 16 vCPUs (AMD EPYC).", "phono3py and FourPhonon, phonon Boltzmann transport with three-phonon scattering and randomly sampled four-phonon processes, after a fit of force constants to given forces (22 atoms, 245 three-phonon q-points): 2.4 min on 16 vCPUs (AMD EPYC).", "Together these used 6.9 vCPU-hours."]}}